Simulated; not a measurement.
{"material": "amorphous Hf₆₁Ti₃₉ oxide", "nominal_atomic_percent": {"Hf": 20.33, "O": 66.67, "Ti": 13.0}, "how_its_cells_were_made": "The learned potential PET-MAD-S 1.6 cooled 6 melts of about 100 atoms (starting temperature 4000 to 4400 K) at 87 to 97 K/ps, with its pressure corrected to DFT's, to 45% of their starting temperature, and then to 300 K in a few ps. VASP, in r²SCAN+rVV10 without spin, then relaxed each glass's atoms and volume at 0 K. Springs kept the hot anions from pairing. So fast a quench leaves more disorder than a real glass has, and the composition may really crystallise or unmix.", "cell": "Number 2 of 6. One cell's values scatter about the glass's.", "atoms_in_the_cell": {"Hf": 20, "O": 66, "Ti": 13}, "structure": {"method": "A learned potential's quench, last relaxed in r²SCAN+rVV10 by our DFT code.", "cubic_cell_side_angstrom": 10.432, "positions_angstrom": {"Hf": [[7.44, 9.85, 4.94], [6.84, 7.4, 7.07], [7.4, 2.67, 4.43], [2.0, 4.44, 6.11], [5.2, 4.96, 2.11], [2.25, 9.43, 5.74], [7.31, 5.64, 10.17], [1.95, 6.04, 3.31], [7.32, 7.27, 3.03], [4.3, 1.96, 6.75], [4.25, 8.54, 3.37], [4.41, 1.6, 3.4], [4.15, 9.62, 8.52], [9.74, 7.26, 5.05], [1.67, 8.03, 0.7], [9.54, 4.98, 1.96], [2.96, 0.58, 0.88], [0.75, 2.18, 3.49], [1.4, 2.07, 8.73], [7.65, 2.56, 0.9]], "O": [[7.75, 7.37, 9.0], [2.52, 6.56, 9.69], [0.64, 2.83, 5.39], [5.34, 6.58, 3.43], [3.83, 4.4, 9.81], [3.25, 5.05, 4.6], [0.74, 4.08, 2.86], [1.12, 0.67, 10.26], [0.75, 7.8, 3.53], [0.95, 0.08, 4.52], [4.45, 2.07, 1.23], [5.11, 7.84, 8.38], [8.4, 3.8, 5.96], [9.22, 1.91, 10.29], [3.48, 1.4, 9.39], [7.44, 8.27, 1.21], [3.55, 2.41, 4.96], [3.69, 10.15, 4.41], [7.18, 5.57, 1.94], [7.48, 0.67, 1.67], [10.16, 0.88, 2.31], [8.68, 4.19, 0.36], [8.17, 1.54, 7.6], [0.98, 6.07, 1.35], [6.1, 5.59, 6.04], [7.61, 7.66, 5.1], [2.44, 1.68, 2.6], [8.06, 4.51, 8.42], [5.79, 9.83, 9.93], [9.04, 6.22, 3.45], [3.09, 7.4, 2.1], [3.04, 9.24, 10.17], [6.11, 3.93, 0.47], [8.56, 9.94, 9.68], [1.33, 3.46, 10.24], [6.28, 9.04, 3.31], [0.83, 5.5, 7.56], [5.99, 2.94, 5.89], [10.17, 8.92, 1.13], [5.23, 3.2, 8.1], [8.68, 1.15, 5.03], [0.73, 5.69, 5.02], [8.56, 3.21, 2.81], [1.92, 9.62, 2.03], [9.07, 6.5, 0.54], [6.55, 1.8, 9.75], [0.58, 8.22, 6.37], [2.96, 7.61, 4.74], [5.29, 6.37, 0.36], [4.55, 10.1, 1.94], [0.44, 0.73, 7.43], [2.71, 8.38, 7.57], [2.63, 3.0, 7.43], [5.18, 8.01, 5.82], [5.76, 3.3, 3.18], [3.1, 0.3, 7.01], [5.52, 0.48, 7.58], [6.21, 0.96, 4.31], [5.99, 5.56, 8.45], [10.34, 3.16, 7.82], [9.02, 9.06, 3.86], [3.46, 5.78, 7.04], [7.47, 9.39, 6.95], [8.88, 6.46, 6.79], [3.19, 4.76, 1.95], [0.33, 7.95, 9.31]], "Ti": [[4.38, 6.37, 5.57], [9.84, 0.42, 0.48], [6.36, 9.78, 1.22], [9.4, 4.74, 7.25], [4.42, 6.28, 9.19], [1.28, 7.31, 7.9], [2.27, 4.86, 0.31], [4.88, 2.73, 9.94], [7.2, 0.39, 8.5], [9.76, 1.8, 6.59], [6.56, 4.15, 7.18], [0.29, 9.54, 3.07], [8.98, 8.11, 10.15]]}}, "density": {"method": "The volume that VASP's r²SCAN+rVV10 gave after the learned potential's quench.", "known_error": "It was 4% from the measured density (root mean square) in 45 oxide glasses and dense films.", "g_per_cm3": 7.68}, "thermal_conductivity": {"method": "Calculated by the harmonic theory of Allen and Feldman, in r²SCAN+rVV10 without spin, by our plane-wave PAW DFT code. That relaxed the cell's atoms again at its volume, to 0.003 eV/Å, and found its force constants by perturbation theory, at 500 eV and Γ. They were interpolated to 4×4×4 wavevectors, with the long-ranged forces of the Born charges. A mode's diffusivity sums its couplings to the others by the heat flux, and we gave that sum's delta function a Gaussian's standard deviation of 1.2 meV, which is four spacings of the lower half of the modes. The modes have Bose–Einstein statistics, and the structure is frozen at every temperature. Anharmonicity, the long free paths of sound waves, any electrons' heat and a film's interfaces are left out.", "known_error": "It usually reads low, and it failed its check on films. For about 55 bulk oxide glasses at room temperature, it gave a median 0.8 of the measured value, and 0.65 to 1.1 for eight in ten. About a quarter of those were measured as diffusivities, which we multiplied by our own heat capacities. For 19 oxide and nitride films the median was 0.8 too, but that range was 0.5 to 1.6, and it predicted the changes between one laboratory's films no better than assuming none. In–Zn and In–Ga–Zn oxides read 0.45 to 0.75, and no oxide of Hf or Zr could be checked. Other temperatures are nearly unchecked, and the cold values can be much lower still, as Si₃N₄'s was at 100 K.", "cautions": ["Some of these results are doubtful; see the notes after them."], "at_300_k_w_per_m_k": 0.933, "along_x_y_and_z_at_300_k_w_per_m_k": [0.966, 0.915, 0.919], "by_temperature_w_per_m_k": {"100 K": 0.417, "150 K": 0.601, "200 K": 0.747, "250 K": 0.855, "300 K": 0.933, "400 K": 1.03, "500 K": 1.09, "600 K": 1.12}, "notes_on_the_results": {"cautions": ["In this cell, some interpolated modes away from Γ are imaginary, and are left out."]}}, "dielectric_response": {"method": "Perturbation theory in r²SCAN+rVV10 by our DFT code, on a shifted 2×2×2 mesh, with the ions' part from the harmonic modes at Γ. One soft mode can dominate that part in a cell.", "known_error": "These weren't themselves checked against measurements. In 356 oxide cells both constants were a median 2% above those of a method in VASP, whose static constant erred by about 25% against measured oxides. That one was 1.6 to 1.8 times too high for five of nine films with much La or Zr, and only 0.4 to 0.6 of the four highest measured constants, those of Nb₂O₅, SrTa₂O₆, LaLuO₃ and a bismuth borate.", "electronic_dielectric_constant": 4.96, "static_dielectric_constant": 24.3, "mean_born_charges_e": {"Hf": 5.22, "O": -2.57, "Ti": 5.0}}, "run_times": ["r²SCAN+rVV10 relaxation, perturbation theory with a field and Allen–Feldman sums in our DFT code (99 atoms): 683 s on 16 vCPUs (AMD EPYC)."]}